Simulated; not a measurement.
{"formula": "Mg2SiO4", "space_group": "Imma", "property": "point defect", "of": {"defect": "Mg on Si's site"}, "method": {"name": "HSE06 supercell at one k-point, with the atoms held where r²SCAN left them after a search in PBEsol, and corrected for its size", "program": "VASP 6.6.1, with our DFT code for the band gap and the permittivities, and pydefect 0.10.1 for the correction", "known_error": "This sort of defect wasn't checked systematically, but donors' levels deeper than 0.1 eV were 0.3 eV from measured ones on average, and anion vacancies' 0.5 eV; it binds localised holes less deeply than our study in r²SCAN, by up to 2 eV in the widest gaps."}, "notes": ["Charges from 0 to −2 were calculated, in a supercell of 112 atoms whose images lie 10.0 Å apart. There, at one mean-value k-point, away from Γ, VASP relaxed seven defect structures with PBEsol, and then, with r²SCAN, the best at each charge that the defect held. A relaxation stops, often at its first step in the second functional, once it is predicted to gain under 4 meV more in the first or 8 meV in the second, and that gain is counted. One that runs out of steps may have up to 50 meV left. The size correction (after Kumagai and Oba) uses a static permittivity of 7.4 to 7.9 by axis.", "Only the nearest neighbours are listed, so longer bonds may be left out.", "The remaining notes are on the crystal's structure and ground state.", "The measured crystal that matches it was made under high pressure, and may be only metastable at normal pressure.", "A real form can lie above another if it is made at high pressure or temperature. DFT can also misrank two forms, as r²SCAN puts rutile above anatase, and hcp Co above bcc.", "The gap in r²SCAN is typically 20 to 30% too narrow, by our tests."], "caution": "Some of these results are doubtful; see the notes after them.", "values": {"host_band_gap_eV": 6.63, "stable_charges": [0, -1, -2], "further_charges_may_be_stable": true, "transition_levels": [{"charges": "0/-1", "above_valence_band_eV": null, "below_conduction_band_eV": null}, {"charges": "-1/-2", "above_valence_band_eV": 1.91, "below_conduction_band_eV": 4.72}]}, "structure": {"cell": {"a": 5.7, "b": 11.439, "c": 8.248}, "sites": [["Mg", "4a", 0, 0, 0], ["Mg", "4e", 0, 0.25, 0.0289], ["Mg", "8g", 0.25, 0.6275, 0.25], ["Si", "8h", 0, 0.1198, 0.3831], ["O", "4e", 0, 0.25, 0.2828], ["O", "4e", 0, 0.25, 0.7826], ["O", "8h", 0, 0.0098, 0.2553], ["O", "16j", 0.239, 0.1227, 0.4926]], "relaxed_in": "r²SCAN", "starting_structure": "a measured one from the Crystallography Open Database"}, "ground_state": {"method": "r²SCAN", "program": "our DFT code", "energy_above_hull_meV_per_atom": 38, "magnetic_order": "none"}, "notes_on_the_results": {"notes": ["VASP then ran HSE06 on two of the defect's structures and on the perfect cell, with the atoms held. Those are the states that were stable in r²SCAN or might become so, and the hybrid hasn't tested any other charge. The valence-band top is the perfect cell's highest level, moved by r²SCAN's step from its k-point to the true top, and the gap of 6.6 eV is HSE06's by our DFT code.", "As the Fermi level rises through the gap, the defect's charge goes from 0 to −1, then −2. (0/−1) isn't settled: at a charge of 0, a further hole may well be held like the one before it, but this method can't show by how much. (−1/−2) lies 1.91 eV above the valence-band top and 4.72 eV below the conduction-band bottom. It isn't known whether the defect can turn positive.", "Counting from the valence-band top, the study from r²SCAN's energies, in the same gap, has (0/−1) not settled; (−1/−2) at 2.84 eV. That study's energy at a charge of −1 isn't plain r²SCAN's, whose self-interaction tends to spread a carrier. The trapped hole's energy is taken from its orbital, as calculated in the same structure without that carrier.", "At a charge of −2, it has 4 O at 1.90 to 1.96 Å, where Si had 4 O at 1.64 to 1.70 Å. At a charge of −1, with one unpaired electron and 90% of the atoms' spin on two O, it has 4 O at 1.86 to 2.02 Å, where Si had 4 O at 1.64 to 1.70 Å.", "With self-interaction taken out, the study in r²SCAN traps a hole 2.84 eV from the valence-band top, at a charge of −1. Methods can differ by half an eV or more on such a carrier, even on one structure.", "HSE06 often makes so wide a gap too narrow, by a few tenths of an eV or, in the widest, by over 2 eV, so levels may lie further from one edge or both than is given, and one just inside the true gap may be missed.", "The remaining notes are on the crystal's structure and ground state.", "The crystal lies 38 meV per atom above another structure of this formula, a measured one (COD 9014297) in space group Pnma."]}, "run_times": {"this_property": ["Our DFT code, r²SCAN single point (28 atoms, 32 k-points): 9 s on 4 vCPUs (Intel Xeon 6975P-C).", "Our DFT code, HSE06 single point (28 atoms, 32 k-points): 71 s on 16 vCPUs (AMD EPYC).", "Our DFT code, r²SCAN single point with band energies (28 atoms, 75 k-points, bands at 4 k-points): 12 s on 4 vCPUs (Intel Xeon 6975P-C).", "Our DFT code, r²SCAN DFPT Γ-point phonons, permittivity and Born charges with their ground state (28 atoms, 32 k-points, further k-points of its own for the field's response): 82 s on 4 vCPUs (AMD EPYC 9R05).", "pydefect, finite-size charge corrections, 13 runs: 2 to 4 s each on 4 vCPUs (Intel Xeon), summing to 31 s.", "Its runs, timed or not, include those on the perfect crystal, and the semilocal search for the defect's structures."]}}